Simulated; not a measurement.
{"material": "amorphous SiO₂/largely crystalline HfO₂ with an oxide layer of 50% Sc and 50% Ta, at 10.9×10¹⁴ cations/cm²", "family": "thinner and thicker dipole layers between amorphous silica and largely crystalline hafnia", "design": {"dopant": "Ta", "codopant": "Sc", "share": 50, "cations": 12}, "added_cations_1e14_per_cm2": {"Sc": 5.44, "Ta": 5.44}, "method": "Learned potentials made this structure. NEP89 quenched the two films, and PET-MAD relaxed them, and then, with every mass set to 25 u, melted the middle of the stack at 5000 K, held it at 3200 K for 4.5 ps, cooled it to 1400 K in 9 ps and then to 100 K, and relaxed it. r²SCAN at 500 eV (PAW, Γ point, dipole correction) then relaxed it for up to 12 steps, towards 0.12 eV/Å. Atoms tagged 0 stayed where the potentials put them, and those tagged 2 moved as one body. The undoped stacks' and crystalline oxides' values were calculated beforehand in the DFT code, with the same PAW files. A threshold shift is the vacuum step of a blank, which is the same stack with a layer of HfO₂, less this stack's. The blank's layer has as many cations as this one. What HSE06 adds to the blank is taken from a blank with eight. No cell was tested for whether bonds still join the silica to the hafnia.", "check_against_measurements": "At this dose the method failed its check. With La, Al and Y, mean shifts from the blank were 0.37 V off, where predicting no shift gives 0.29, though the three came out in the measured order. From the stack with no layer, which wasn't the check's zero, they were 0.20 V off. The measured values were interpolated or scaled from other doses, and the other elements and quantities are unchecked at this one. Measured with Sc alone, in other stacks: −0.05 V for a whole film of its oxide, with fixed charge taken out (Adachi et al., ECS Transactions 11(4), 157, 2007). Measured with Ta alone, in other stacks: about +0.1 V from a cap of unknown dose (Sato et al., VLSI Symposium 2008).", "limits": "There is no silicon channel, gate metal or fixed charge, and the layer was put at the interface by hand. The potentials have no explicit long-range electrostatics. PET-MAD's energies favour large dipoles more than r²SCAN's do, so it probably exaggerates differences between layers. The slab's free faces can set its gap. The melt's height is fixed by an assumed volume for each oxide, which the added thickness mostly repeats.", "note": "This is one small glass. Its step scatters from glass to glass by 0.6 to 1.2 V, depending on the layer, so only the mean of many is a prediction. A state's shares are as the DFT code divides it among the atoms, and another division would give other shares.", "zero_of_the_shifts": "The blank only adds HfO₂ to HfO₂, which should shift nothing, yet its vacuum step lies 0.41 ± 0.05 V from that of the stack with no layer, for an unknown cause. So the zero of these shifts is unsure by about that much, and those from the blank were mostly more negative than the measured ones. This layer's mean shift is negative from the blank and positive from the stack with no layer, so the calculation doesn't show which way it moves a threshold.", "threshold_shift_of_all_cells_V": {"mean": -0.111, "standard_error": 0.075, "cells": 128, "mean_from_the_stack_with_no_layer": 0.299}, "r2SCAN": {"vacuum_step_hafnia_less_silica_eV": 0.806, "slab_gap_eV": 3.225, "highest_filled_state_shares": {"Si": 0.0, "O": 0.95, "Hf": 0.05, "Ta": 0.01, "Sc": 0.0}, "lowest_empty_state_shares": {"Si": 0.01, "O": 0.29, "Hf": 0.0, "Ta": 0.18, "Sc": 0.51}, "threshold_shift_V": -1.545, "largest_force_left_eV_per_angstrom": 0.323, "dopants": {"Sc": {"effective_coordination_number": 4.91, "oxygen_bond_angstrom": 2.065, "share_of_its_oxygens_on_Si": 0.35, "share_of_its_oxygens_on_Hf": 0.58}, "Ta": {"effective_coordination_number": 5.27, "oxygen_bond_angstrom": 1.962, "share_of_its_oxygens_on_Si": 0.36, "share_of_its_oxygens_on_Hf": 0.58}}, "Si_O_Si_bridges": 39, "oxygens_on_one_Si": 18, "O_O_bonds": 0}, "structure_from_the_learned_potentials": {"cell_angstrom": [10.5, 10.5, 32.0], "elements": "Si O O Si Si Si Si O O Si Si O Si O O O O O O Si O O Si O O O O Si O Si O Si O O O O O O Si O O O Si O Si O Si Si O Si O Si Si O O Si O O O O O O O Si O Si O O O O O O O O O O Hf O O O O O O Hf Hf O Hf Hf Hf Hf O Hf O O Hf Hf Hf O O O O O O Hf Hf O O O O O O O Hf O O Hf O O O O O Hf O Hf O O O O O O O Hf O Hf O Hf Hf O O O Hf O Hf Hf O Ta O O Sc O O Ta O O O Sc O Sc O Ta Ta O O Ta O O O Ta O O O O Sc Sc O O Sc O O O", "tags": "111001111100101010001101100110101000101010111000011100101001101101110101111211211211111112111211211121221121112122111221211122121221121121112211111111111111111111111111111111111111", "positions_angstrom": [[5.735, 1.048, 15.762], [2.598, 2.944, 15.56], [0.847, 1.207, 14.721], [3.596, 3.694, 6.859], [5.059, 10.08, 8.679], [9.083, 3.081, 12.074], [7.382, 3.492, 14.794], [3.065, 9.475, 14.997], [9.616, 1.54, 11.998], [10.144, 0.435, 15.443], [6.963, 6.134, 8.446], [6.933, 4.547, 8.737], [9.783, 10.493, 11.506], [4.485, 0.013, 5.468], [4.303, 4.869, 10.52], [4.47, 0.942, 7.983], [6.856, 4.097, 18.769], [0.477, 1.61, 8.126], [4.698, 9.013, 7.531], [1.615, 8.083, 7.318], [7.909, 7.201, 12.598], [10.272, 5.828, 9.594], [4.222, 6.594, 6.812], [10.287, 4.068, 11.61], [7.908, 3.466, 11.033], [10.227, 4.294, 7.468], [6.672, 10.283, 8.845], [4.407, 8.878, 11.29], [1.753, 2.852, 12.996], [5.058, 1.201, 6.465], [5.497, 10.339, 14.643], [3.952, 9.093, 6.067], [10.052, 0.01, 9.938], [4.401, 7.62, 5.531], [2.312, 8.982, 6.108], [0.42, 6.954, 7.245], [9.283, 10.181, 14.307], [8.428, 6.353, 7.744], [4.304, 3.368, 9.927], [5.656, 6.439, 7.554], [0.403, 9.441, 12.207], [4.059, 3.789, 8.406], [3.28, 2.592, 12.559], [3.388, 2.448, 10.939], [7.171, 3.227, 9.63], [4.502, 2.638, 6.015], [7.608, 0.792, 7.946], [0.862, 3.185, 7.943], [8.03, 2.126, 8.818], [6.717, 7.221, 11.487], [4.491, 3.786, 17.035], [0.706, 4.803, 10.483], [9.959, 5.845, 7.984], [2.048, 3.235, 6.843], [5.98, 8.658, 11.49], [10.395, 0.1, 8.38], [6.968, 6.834, 9.941], [1.39, 3.783, 9.37], [3.802, 5.15, 6.21], [4.231, 9.843, 10.024], [3.718, 9.479, 12.609], [8.996, 0.065, 7.517], [8.436, 3.379, 13.551], [1.355, 2.722, 14.566], [0.916, 9.347, 8.118], [4.012, 10.327, 13.97], [5.729, 2.614, 10.009], [5.667, 6.284, 12.364], [6.688, 1.162, 6.63], [1.786, 5.71, 11.283], [2.917, 7.122, 7.726], [8.494, 9.591, 11.895], [5.186, 8.694, 17.246], [4.041, 2.757, 22.276], [0.932, 7.967, 22.006], [6.76, 0.503, 26.532], [9.092, 7.428, 17.046], [2.843, 8.951, 17.733], [8.69, 6.28, 24.891], [1.247, 3.441, 17.763], [8.006, 1.126, 19.714], [9.954, 4.239, 24.15], [7.01, 3.729, 21.339], [6.113, 4.869, 17.118], [3.453, 5.736, 19.669], [8.524, 7.813, 14.989], [4.492, 10.347, 18.238], [5.212, 7.036, 21.922], [0.19, 2.655, 23.181], [5.288, 6.08, 25.401], [0.154, 8.051, 18.283], [5.665, 2.374, 23.475], [5.988, 1.162, 21.429], [3.6, 9.671, 25.359], [3.35, 1.683, 20.682], [10.353, 6.279, 23.451], [7.627, 7.858, 24.185], [3.386, 0.229, 22.339], [6.411, 2.201, 14.861], [10.264, 0.581, 18.602], [6.672, 5.081, 26.375], [7.956, 3.77, 16.297], [0.392, 7.78, 24.655], [5.52, 10.122, 25.341], [2.633, 9.018, 21.403], [0.792, 0.549, 22.294], [7.434, 2.946, 24.442], [6.166, 6.4, 23.582], [3.992, 5.393, 21.625], [3.625, 8.026, 23.0], [2.012, 2.743, 24.276], [9.82, 2.712, 21.319], [2.764, 0.814, 24.104], [6.086, 8.15, 25.511], [1.428, 3.937, 21.964], [10.132, 7.67, 20.299], [9.083, 7.886, 22.782], [6.406, 0.535, 23.724], [4.646, 4.366, 24.378], [4.725, 1.824, 19.104], [3.534, 6.811, 25.903], [2.977, 4.373, 23.237], [2.695, 6.491, 13.481], [10.123, 0.836, 20.645], [8.569, 9.537, 24.803], [9.913, 1.071, 24.247], [8.732, 0.155, 22.107], [8.925, 2.667, 26.481], [3.459, 10.277, 19.972], [1.861, 5.906, 23.869], [4.48, 1.557, 24.928], [0.825, 3.888, 19.966], [8.577, 6.678, 18.921], [8.202, 1.195, 25.362], [2.443, 6.685, 16.178], [10.19, 9.594, 23.522], [8.326, 4.322, 25.576], [3.084, 3.7, 19.454], [9.522, 4.106, 19.015], [9.653, 5.832, 21.334], [2.484, 7.938, 24.659], [1.479, 9.87, 24.407], [8.074, 5.126, 20.245], [6.536, 2.435, 19.935], [3.804, 7.68, 20.429], [7.159, 10.038, 21.215], [0.217, 9.705, 16.377], [7.97, 8.977, 17.592], [1.075, 5.9, 14.972], [10.174, 5.84, 16.402], [4.257, 1.155, 16.456], [1.136, 9.794, 18.122], [4.907, 6.16, 18.234], [9.281, 1.465, 16.318], [4.989, 7.334, 14.95], [9.9, 3.87, 16.954], [0.196, 7.238, 13.548], [6.788, 6.746, 14.585], [3.529, 7.528, 11.131], [3.009, 2.692, 17.411], [3.712, 8.036, 16.106], [4.028, 3.983, 12.983], [7.127, 6.591, 16.726], [3.86, 5.683, 12.157], [6.41, 4.808, 14.763], [8.652, 9.01, 20.299], [0.361, 3.927, 14.947], [9.255, 8.528, 13.366], [3.772, 1.338, 13.441], [6.509, 0.757, 17.149], [0.976, 9.458, 20.079], [2.38, 0.89, 17.901], [1.669, 7.689, 12.22], [8.357, 0.354, 17.816], [6.064, 9.567, 19.597], [6.527, 6.554, 20.478], [6.519, 7.764, 18.6], [1.444, 1.892, 20.193], [1.482, 5.877, 19.729], [6.48, 8.713, 22.381]]}, "structure_after_r2SCAN": {"cell_angstrom": [10.5, 10.5, 32.0], "elements": "Si O O Si Si Si Si O O Si Si O Si O O O O O O Si O O Si O O O O Si O Si O Si O O O O O O Si O O O Si O Si O Si Si O Si O Si Si O O Si O O O O O O O Si O Si O O O O O O O O O O Hf O O O O O O Hf Hf O Hf Hf Hf Hf O Hf O O Hf Hf Hf O O O O O O Hf Hf O O O O O O O Hf O O Hf O O O O O Hf O Hf O O O O O O O Hf O Hf O Hf Hf O O O Hf O Hf Hf O Ta O O Sc O O Ta O O O Sc O Sc O Ta Ta O O Ta O O O Ta O O O O Sc Sc O O Sc O O O", "tags": "111001111100101010001101100110101000101010111000011100101001101101110101111211211211111112111211211121221121112122111221211122121221121121112211111111111111111111111111111111111111", "positions_angstrom": [[5.849, 1.461, 15.761], [2.746, 3.498, 15.582], [0.996, 1.609, 15.236], [3.596, 3.694, 6.859], [5.059, 10.08, 8.679], [9.198, 3.17, 12.062], [7.63, 3.756, 14.83], [3.39, 9.568, 15.119], [9.8, 1.66, 11.93], [10.247, 0.597, 15.423], [6.963, 6.134, 8.446], [6.933, 4.547, 8.737], [9.904, 10.598, 11.473], [4.485, 0.013, 5.468], [4.398, 4.962, 10.513], [4.47, 0.942, 7.983], [6.952, 4.788, 18.686], [0.477, 1.61, 8.126], [4.698, 9.013, 7.531], [1.615, 8.083, 7.318], [8.072, 7.31, 12.561], [10.303, 5.863, 9.578], [4.222, 6.594, 6.812], [10.372, 4.189, 11.612], [7.995, 3.494, 11.02], [10.227, 4.294, 7.468], [6.672, 10.283, 8.845], [4.571, 8.98, 11.346], [1.786, 2.979, 13.139], [5.058, 1.201, 6.465], [5.722, 10.691, 14.701], [3.952, 9.093, 6.067], [9.957, 0.071, 9.891], [4.401, 7.62, 5.531], [2.312, 8.982, 6.108], [0.42, 6.954, 7.245], [10.018, 10.341, 14.017], [8.428, 6.353, 7.744], [4.327, 3.444, 9.957], [5.656, 6.439, 7.554], [0.556, 9.429, 11.896], [4.059, 3.789, 8.406], [3.299, 2.696, 12.64], [3.382, 2.583, 11.002], [7.196, 3.238, 9.65], [4.502, 2.638, 6.015], [7.608, 0.792, 7.946], [0.862, 3.185, 7.943], [8.03, 2.126, 8.818], [6.857, 7.274, 11.477], [4.697, 4.205, 16.99], [0.769, 4.863, 10.454], [9.959, 5.845, 7.984], [2.048, 3.235, 6.843], [6.15, 8.718, 11.387], [10.395, 0.1, 8.38], [7.041, 6.82, 9.938], [1.39, 3.783, 9.37], [3.802, 5.15, 6.21], [4.268, 9.882, 10.049], [4.101, 9.621, 12.712], [8.996, 0.065, 7.517], [8.62, 3.494, 13.553], [1.453, 3.062, 14.737], [0.916, 9.347, 8.118], [4.227, 10.48, 14.083], [5.742, 2.659, 10.05], [5.794, 6.388, 12.382], [6.688, 1.162, 6.63], [1.878, 5.791, 11.186], [2.917, 7.122, 7.726], [8.588, 9.782, 11.959], [5.39, 9.213, 17.289], [4.117, 3.355, 22.267], [1.098, 8.555, 21.946], [6.884, 1.156, 26.468], [9.39, 8.021, 17.077], [2.974, 9.38, 17.76], [8.814, 6.932, 24.828], [1.388, 3.947, 17.774], [8.118, 1.856, 19.658], [10.078, 4.892, 24.086], [7.113, 4.341, 21.239], [6.236, 5.389, 16.965], [3.574, 6.304, 19.632], [8.666, 8.318, 14.956], [4.62, 10.864, 18.179], [5.35, 7.648, 21.86], [0.296, 3.3, 23.1], [5.411, 6.732, 25.337], [0.368, 8.528, 18.423], [5.769, 3.058, 23.44], [6.015, 1.842, 21.325], [3.724, 10.324, 25.296], [3.527, 2.248, 20.654], [10.483, 6.912, 23.415], [7.75, 8.51, 24.122], [3.483, 0.823, 22.297], [6.49, 2.618, 14.853], [10.391, 1.145, 18.425], [6.796, 5.734, 26.312], [8.185, 4.009, 16.342], [0.516, 8.433, 24.592], [5.644, 10.775, 25.277], [2.792, 9.601, 21.346], [0.859, 1.155, 22.219], [7.558, 3.599, 24.378], [6.298, 7.042, 23.514], [4.137, 5.994, 21.592], [3.78, 8.649, 22.939], [2.136, 3.395, 24.212], [9.979, 3.316, 21.211], [2.888, 1.467, 24.04], [6.209, 8.803, 25.448], [1.55, 4.565, 21.918], [10.191, 8.35, 20.384], [9.216, 8.569, 22.684], [6.529, 1.188, 23.66], [4.77, 5.019, 24.314], [4.806, 2.382, 18.988], [3.657, 7.464, 25.84], [3.086, 5.011, 23.197], [2.794, 6.566, 13.448], [10.229, 1.391, 20.541], [8.692, 10.19, 24.739], [10.036, 1.724, 24.183], [8.794, 0.888, 22.089], [9.048, 3.319, 26.417], [3.688, 10.831, 19.967], [1.984, 6.558, 23.805], [4.604, 2.21, 24.864], [0.982, 4.421, 19.94], [8.735, 7.372, 18.992], [8.326, 1.848, 25.298], [2.535, 6.953, 16.3], [10.316, 10.261, 23.488], [8.45, 4.975, 25.513], [3.279, 4.257, 19.41], [9.671, 4.785, 19.002], [9.724, 6.473, 21.364], [2.607, 8.591, 24.595], [1.602, 10.522, 24.344], [8.225, 5.741, 20.215], [6.623, 3.098, 19.796], [3.949, 8.25, 20.354], [7.231, 10.787, 21.238], [0.262, 9.866, 16.414], [8.095, 9.439, 17.514], [1.303, 6.172, 14.992], [10.29, 6.371, 16.33], [4.333, 1.586, 16.369], [1.287, 10.306, 18.107], [4.822, 6.769, 17.943], [8.985, 1.355, 16.008], [5.17, 7.374, 15.184], [10.049, 4.514, 17.014], [0.335, 7.341, 13.492], [7.009, 7.134, 14.635], [3.666, 7.639, 11.207], [3.18, 3.188, 17.446], [3.954, 8.153, 16.4], [4.113, 4.074, 12.996], [7.411, 7.023, 16.745], [4.006, 5.77, 12.179], [6.789, 5.172, 14.758], [8.948, 9.904, 20.228], [0.426, 4.276, 15.014], [9.454, 8.664, 13.297], [3.782, 1.438, 13.505], [6.532, 1.255, 17.215], [1.154, 10.129, 20.038], [2.54, 1.365, 17.902], [1.73, 7.685, 12.076], [8.389, 0.8, 17.855], [6.338, 10.17, 19.568], [6.606, 7.126, 20.382], [6.738, 8.349, 18.582], [1.623, 2.441, 20.16], [1.658, 6.381, 19.716], [6.606, 9.354, 22.308]]}, "run_times": ["melt and quench of 2 cells with the learned potential PET-MAD, 64 runs (180 atoms): 2,666 to 7,675 s each on 4 vCPUs (AMD EPYC, Intel Xeon).", "r²SCAN relaxation, 128 runs (180 atoms): 144 to 955 s each on 16 vCPUs (AMD EPYC, Intel Xeon).", "HSE06 single point, 4 runs (180 atoms): 532 to 933 s each on 16 vCPUs (AMD EPYC)."]}